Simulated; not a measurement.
{"formula": "NaNO2", "space_group": "Imm2", "property": "relaxed structure and ground state", "method": {"name": "r²SCAN+rVV10", "program": "dft", "in_general": "The crystal is relaxed with density functional theory in a plane-wave PAW code, using r²SCAN+rVV10, with spin. That is r²SCAN, a meta-GGA functional, with the nonlocal rVV10 term for dispersion forces. DFT starts from a learned potential's guess (PET-MAD or PET-OMat) where that lies near the starting structure, and from the starting structure too where the guess goes far. A few collinear magnetic orders are tried wherever a moment survives, and the relaxation keeps the starting symmetry unless such an order lowers it. All this is at 0 K, for perfectly ordered crystals, without zero-point energy, spin–orbit coupling or a Hubbard U."}, "values": {"volume_Å3_per_atom": 12.6, "density_g_per_cm3": 2.27, "formation_energy_eV_per_atom": -0.977, "cohesive_energy_eV_per_atom": 3.88, "band_gap_eV": 2.81, "least_direct_gap_eV": 2.98, "magnetic_order": "none"}, "structure": {"cell": {"a": 3.426, "b": 5.375, "c": 5.473}, "sites": [["Na", "2a", 0, 0, 0], ["N", "2a", 0, 0, 0.4641], ["O", "4d", 0, 0.1964, 0.5888]], "relaxed_in": "r²SCAN+rVV10", "starting_structure": "a measured one from the Crystallography Open Database", "before_relaxation": {"space_group": "Imm2", "cell": {"a": 3.502, "b": 5.379, "c": 5.521}, "sites": [["Na", "2a", 0, 0, 0], ["N", "2a", 0, 0, 0.4656], ["O", "4d", 0, 0.1965, 0.5883]]}}, "measured": ["Measured at 30 K: a = 3.502 Å, b = 5.379 Å and c = 5.521 Å (Gohda et al., Acta Crystallographica B, 2000; COD 2101996). The relaxed volume is 3.1% smaller. In the measured cell, the relaxed fractional coordinates put every atom within 0.01 Å of its measured place."], "notes_on_the_results": {"notes": ["Relaxed NaNO₂: space group Imm2, 4 atoms in the primitive cell, 12.60 Å³ per atom, 2.27 g/cm³", "Neighbours: Na has 6 O (4 at 2.42 and 2 at 2.49 Å) and 1 N at 2.54 Å [1 more N at 2.93 Å]. N has 2 O at 1.26 Å (114° apart) and 1 Na at 2.54 Å. O has 1 N at 1.26 Å and 3 Na (2 at 2.42 and 1 at 2.49 Å). The shortest Na–Na distance is 3.43 Å.", "Formation energy: −0.977 eV per atom, from bcc Na (space group Im-3m), N₂ molecules and O₂ molecules.", "Magnetism: no moments survive from a start with parallel spins.", "Band gap (r²SCAN+rVV10): 2.81 eV, indirect, from the zone-boundary point k = (0.5, 0.5, 0.5) to a point near k = (0.44, 0, 0). The least direct gap is 2.98 eV, at a point near k = (0.47, 0, 0.02). Here k is in the reciprocal axes of the conventional cell."]}, "run_times": {"this_calculation": ["The learned potential PET-MAD, first guess at the structure, which DFT may not use (4 atoms): 13 s on 4 vCPUs (Intel Xeon).", "r²SCAN+rVV10 single point, 2 runs (4 atoms): 5 s (768 k-points) and 16 s (180 k-points, spin-polarised) on 4 vCPUs (AMD EPYC).", "r²SCAN+rVV10 relaxation (4 atoms, 180 k-points, 6 steps): 17 s on 4 vCPUs (AMD EPYC).", "r²SCAN+rVV10 single point with band energies, 3 runs (4 atoms, 180 k-points): from 3 s (bands at 30 k-points) to 8 s (bands at 27 k-points) on 4 vCPUs, summing to 18 s.", "Together these used 4.6 vCPU-minutes."]}}